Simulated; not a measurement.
{"formula": "SnHPO4", "space_group": "P2_1/c", "property": "point defect", "of": {"defect": "C on O's site", "site": ["O", "4e", 0.4878, 0.0805, 0.7699]}, "method": {"name": "HSE06 supercell at one k-point, with the atoms held where r²SCAN+rVV10 left them after a search in PBEsol, and corrected for its size", "program": "VASP 6.6.1, with our DFT code for the band gap and the permittivities, and pydefect 0.10.1 for the correction"}, "notes": ["Charges from +2 to −4 were calculated, in a supercell of 112 atoms whose images lie 10.1 Å apart. There, at one mean-value k-point, away from Γ, VASP relaxed 25 defect structures with PBEsol, and then, with r²SCAN+rVV10, the best at each charge that the defect held. A relaxation stops, often at its first step in the second functional, once it is predicted to gain under 4 meV more in the first or 8 meV in the second, and that gain is counted. One that runs out of steps may have up to 50 meV left. The size correction (after Kumagai and Oba) uses a static permittivity of 10 to 44 by axis. Of three sites it is on the one that is lowest at a charge of −2, by 0.08 and 1.04 eV in PBEsol. Its other charges were started only there, and on another site its levels may differ. Of the four sites that O has, only three were calculated.", "Only the nearest neighbours are listed, so longer bonds may be left out.", "The remaining notes are on the crystal's structure and ground state.", "The gap in r²SCAN+rVV10 is typically 20 to 30% too narrow, by our tests."], "caution": "Some of these results are doubtful; see the notes after them.", "values": {"host_band_gap_eV": 4.45, "stable_charges": null, "transition_levels": [{"charges": "+2/0", "above_valence_band_eV": 0.54, "below_conduction_band_eV": 3.91}, {"charges": "0/-2", "above_valence_band_eV": 1.91, "below_conduction_band_eV": 2.54}, {"charges": "-2/-4", "above_valence_band_eV": null, "below_conduction_band_eV": null}]}, "structure": {"cell": {"a": 4.595, "b": 13.431, "c": 5.753, "beta": 98.37}, "sites": [["Sn", "4e", 0.0609, 0.1552, 0.119], ["H", "4e", 0.4118, 0.0131, 0.7093], ["P", "4e", 0.4184, 0.6506, 0.9251], ["O", "4e", 0.186, 0.7183, 0.7864], ["O", "4e", 0.3127, 0.2135, 0.4658], ["O", "4e", 0.3039, 0.59, 0.1151], ["O", "4e", 0.4878, 0.0805, 0.7699]], "relaxed_in": "r²SCAN+rVV10", "starting_structure": "a measured one from the Crystallography Open Database"}, "ground_state": {"method": "r²SCAN+rVV10", "program": "our DFT code", "energy_above_hull_meV_per_atom": 0, "magnetic_order": "none"}, "notes_on_the_results": {"notes": ["VASP then ran HSE06 on eight of the defect's structures and on the perfect cell, with the atoms held. Those are the states that were stable in r²SCAN or might become so, and the hybrid hasn't tested any other charge. The valence-band top is the perfect cell's highest level, moved by r²SCAN's step from its k-point to the true top, and the gap of 4.5 eV is HSE06's by our DFT code. These values leave out spin–orbit coupling, which narrows the ground state's gap by 0.03 eV.", "The study in r²SCAN has these doubts. At a charge of −4, but for the move of the conduction-band bottom to HSE06's, electrons are bound hardly more deeply than in the perfect crystal, if at all, and may lie on the host. So that charge isn't counted. Whether a charge more negative than −2 is stable isn't known, since that turns on an energy that this method can't give. The hybrid ran only on its structures, so a level beside a charge of −4 isn't settled here either.", "As the Fermi level rises through the gap, the defect's charge seems to go from +2 to 0, then −2, then −4. (+2/0) lies 0.54 eV above the valence-band top and 3.91 eV below the conduction-band bottom. It takes more than one electron at once, but there the charge +1 lies 0.09 eV higher, so near that a negative U isn't shown. (0/−2) lies 1.91 eV above the valence-band top and 2.54 eV below the conduction-band bottom. It takes more than one electron at once, but there the charge −1 lies 0.07 eV higher, so near that a negative U isn't shown. (−2/−4) isn't settled, and came out 3.77 eV above the valence-band top and 0.68 eV below the conduction-band bottom. It takes more than one electron at once (negative U), and there the charge −3 lies 0.44 eV higher.", "Counting from the valence-band top, the study from r²SCAN+rVV10's energies, in the same gap, has (+2/+1) at 0.44 eV; (+1/0) at 0.56 eV; (0/−1) at 1.81 eV; (−1/−2) at 1.92 eV; (−2/−4) at 3.71 eV. Not all of that study's levels are settled.", "At a charge of −2, it has 1 H at 1.09 Å, where O had 1 H at 1.01 Å, and lies 0.5 Å off the site. At a charge of −4, it has 1 H at 1.10 Å, where O had 1 H at 1.01 Å, and lies 0.5 Å off the site, and 2 Sn atoms have moved 0.9 Å towards the defect's site. At a charge of 0, it has 1 H at 1.09 Å, where O had 1 H at 1.01 Å, and lies 0.8 Å off the site, and one H atom has moved 0.9 Å off its site. At a charge of +2, it has 1 H at 1.09 Å, where O had 1 H at 1.01 Å, and lies 1.1 Å off the site, and one O atom has moved 1.6 Å towards the defect's site.", "At a charge of +2, HSE06 leaves a force of 0.7 eV/Å, net of any in the perfect cell, on an atom, so that state might gain up to some tenths of an eV by relaxing.", "In the study in r²SCAN, the last hole at a charge of +2 is bound hardly more deeply, if at all, than one that traps itself in the perfect crystal, which gains 0.87 eV with its self-interaction avoided. So it may belong or pass to the host, and that charge may not be stable. HSE06 often makes so wide a gap too narrow, by a few tenths of an eV or, in the widest, by over 2 eV, so levels may lie further from one edge or both than is given, and one just inside the true gap may be missed."], "on_the_method": {"known_error": "Only two deep acceptors' levels were checked, which were 0.06 and 0.13 eV deeper than measured."}}, "run_times": {"this_property": ["Our DFT code, r²SCAN single point (28 atoms, 30 k-points): 19 s on 4 vCPUs (AMD EPYC).", "Our DFT code, r²SCAN single point (28 atoms, 112 k-points): 16 s on 16 vCPUs (AMD EPYC).", "Our DFT code, r²SCAN single point with band energies, 2 runs (28 atoms, 30 k-points): 16 s (bands at 72 k-points) and 17 s (bands at 17 k-points) on 16 vCPUs.", "Our DFT code, HSE06 single point (28 atoms, 16 k-points): 72 s on 16 vCPUs (AMD EPYC).", "Our DFT code, r²SCAN single point with band energies (28 atoms, 72 k-points, bands at 4 k-points): 16 s on 16 vCPUs (AMD EPYC).", "Our DFT code, r²SCAN DFPT Γ-point phonons, permittivity and Born charges with their ground state (28 atoms, 30 k-points, further k-points of its own for the field's response): 73 s on 16 vCPUs (AMD EPYC).", "pydefect, finite-size charge corrections, 46 runs: 2 to 10 s each on 4 vCPUs (AMD EPYC), summing to 3.2 min.", "Its runs, timed or not, include those on the perfect crystal, and the semilocal search for the defect's structures."]}}